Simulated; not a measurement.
{"reaction": "[Be(OtBu)2]2 → 2 Be(OtBu)2", "what": "Splitting the dimer of bis(tert-butoxo)beryllium, in the gas", "ligands": {"OtBu": "tert-butoxo"}, "about": "Each species is calculated as one uncharged molecule in vacuum, in its lowest form found, whatever its form in a real solid, liquid or vapour. Molecules are chosen to fill series, and some have never been made.", "series": ["Splitting the dimer of M(OtBu)2, in the gas", "Splitting the dimer of BeZ2, in the gas"], "method": {"program": "The DFT code, in Gaussian basis sets, with all electrons and scalar relativity (X2C).", "structures": "Shapes, conformers and spins were searched with the learned potential OrbMol-v2. The lowest few of each spin were then relaxed in PBE0-D3(BJ), which also gave the harmonic vibrations. That used x2c-TZVPPall on C and H, and the energies' basis on other atoms.", "energies": "Single points on those structures, each with a search for lower electronic states, in x2c-TZVPPall (quadruple zeta from K on) with added diffuse functions, and with no counterpoise correction. Open shells are unrestricted, and so is a singlet where that lowers it. Each species has the spin that is lowest in ωB97M-V, which is the main method. ωB97M(2) is a double hybrid.", "thermal_terms": "An ideal gas at 1 bar, of rigid rotors with PBE0-D3(BJ)'s unscaled harmonic vibrations. The entropy of modes under about 100 cm⁻¹ is damped by Grimme's formula. Only one conformer counts, so entropies and free energies of floppy molecules are rough. All the methods share these terms, and the spin–orbit shift.", "charges_and_bond_orders": "Intrinsic charges and spin populations come from the DFT code's own form of intrinsic atomic orbitals, and bond orders are Wiberg–Mayer indices in similar orbitals.", "spin_orbit_coupling": "Only degenerate radicals' first-order lowering is counted, from their PBE0 orbitals, or for a free atom from the DFT code's built-in PBE atom."}, "check_against_measurements": "This reaction counts as unchecked, as the check had too few cases like it. On 20 measured enthalpies of splitting dimers (halides of Li, Na, K, Al, Ga, In, Sn and Fe, and Al2Me6), ωB97M-V is off by a mean of 5 kJ/mol (3.1%), and passes the marks that were set beforehand.", "check_of_the_search": "Of 139 random reactions that were searched again, with 2.5 times the effort and other random starts, 0 of 263 species and 2 of 32 saddles came out over 4 kJ/mol lower. The largest fall in a barrier was 41 kJ/mol (13%). The reaction enthalpies moved by a mean of 0.1 kJ/mol (0.04%). That leaves out 1 whose repeat hadn't ended.", "products_less_reactants": {"enthalpy_at_298_K_kJ_per_mol": {"ωB97M-V": 229.8, "PBE0-D3(BJ)": 232.7, "r²SCAN-D4": 230.1, "ωB97M(2)": 224.3}, "agreement": "The 4 values agree on its sign. They span 8 kJ/mol, or 4% of ωB97M-V's.", "its_parts_kJ_per_mol": {"ωB97M-V electronic energy": 237.8, "spin–orbit shift": 0.0, "PBE0-D3(BJ) zero-point energy": -10.3, "heating to 298 K": 2.2}, "PBE0-D3(BJ)_entropy_at_298_K_J_per_mol_K": 244, "ωB97M-V_Gibbs_energy_at_1_bar_kJ_per_mol": {"298 K": 157, "500 K": 107, "700 K": 57}, "D3(BJ)_dispersion's_part_of_PBE0's_value_kJ_per_mol": 42.2}, "ceilings_on_the_rate": {"method": "A rough ceiling, as no path was searched: the equilibrium constant, times the rate at which the two products would rejoin if every collision of hard spheres 5 Å across did so, and at most kT/h. A barrier to rejoining, a change of spin or the need to line up makes the real rate lower, perhaps by powers of ten. It's the forward rate alone, in the high-pressure limit, so a small molecule at a reactor's pressure can be far slower, and a surface far faster. The rates aren't checked against measurements, and an error of 10 kJ/mol changes one 8-fold at 300 °C. The methods share their entropies, whose error can be tenfold too, and isn't in the spread.", "200 °C": {"log10_of_the_rate_per_s": {"ωB97M-V": -3.2, "PBE0-D3(BJ)": -3.5, "r²SCAN-D4": -3.2, "ωB97M(2)": -2.6}, "spread_across_methods_in_powers_of_ten": 0.9, "in_ωB97M-V": {"set_by": "the products' parting", "ΔH_kJ_per_mol": 228, "log10_of_the_prefactor_of_exp(−ΔH/RT)_per_s": 22.0}}, "300 °C": {"log10_of_the_rate_per_s": {"ωB97M-V": 1.2, "PBE0-D3(BJ)": 1.0, "r²SCAN-D4": 1.2, "ωB97M(2)": 1.7}, "spread_across_methods_in_powers_of_ten": 0.8, "in_ωB97M-V": {"set_by": "the products' parting", "ΔH_kJ_per_mol": 227, "log10_of_the_prefactor_of_exp(−ΔH/RT)_per_s": 21.9}}, "400 °C": {"log10_of_the_rate_per_s": {"ωB97M-V": 4.3, "PBE0-D3(BJ)": 4.1, "r²SCAN-D4": 4.3, "ωB97M(2)": 4.7}, "spread_across_methods_in_powers_of_ten": 0.6, "in_ωB97M-V": {"set_by": "the products' parting", "ΔH_kJ_per_mol": 225, "log10_of_the_prefactor_of_exp(−ΔH/RT)_per_s": 21.8}}}, "species": [{"species": "[Be(OtBu)2]2", "name": "bis(tert-butoxo)beryllium dimer", "formula": "C16H36Be2O4", "spin": "singlet", "starts_relaxed": {"by the learned potential": 88, "by DFT, until clearly higher": 2}, "in_PBE0-D3(BJ)": {"bonds_to_the_centre": [{"ligand": "OtBu", "count": 2, "distances_Å": {"Be–O": 1.446}, "bond_order": 0.41, "relaxed_force_constant_N_per_m": 380, "ligand's_intrinsic_charge_e": -0.82}, {"ligand": "OtBu", "count": 2, "binds": "bridging", "distances_Å": {"Be–O": [1.575, 1.593]}, "sum_of_those_bonds'_orders": 0.51, "ligand's_intrinsic_charge_e": -0.8}], "angles_degrees": {"O–Be–O": [91, 128, 141]}, "distance_between_the_centres_Å": 2.219, "bond_order_between_the_centres": 0.0, "centre's_charge_e": {"intrinsic": 1.62, "Bader": 1.74}, "dipole_moment_D": 0.67, "highest_filled_level_eV": -7.01, "orbital_gap_eV": 6.7, "zero_point_energy_kJ_per_mol": 1342.4, "entropy_at_298_K_J_per_mol_K": 762, "strongest_harmonic_infrared_bands_[cm⁻¹,km/mol]": [[1042, 705], [1287, 243], [1302, 1238], [3130, 232], [3137, 192]], "atoms_Å": "Be 0.000 0.000 0.000; C 1.055 1.728 -2.467; C 0.456 2.381 -1.224; C -0.809 3.152 -1.589; C 1.475 3.338 -0.612; O 0.146 1.413 -0.271; H 0.340 1.042 -2.925; H 1.950 1.162 -2.197; H 1.335 2.473 -3.215; H -1.553 2.486 -2.026; H -0.596 3.950 -2.304; H -1.239 3.598 -0.690; H 1.736 4.141 -1.305; H 2.388 2.801 -0.348; H 1.065 3.783 0.296; C -2.595 -2.701 -1.065; C -1.622 -1.661 -1.595; C -0.758 -2.244 -2.702; C -2.370 -0.434 -2.080; O -0.765 -1.275 -0.520; H -3.257 -3.044 -1.862; H -3.208 -2.273 -0.269; H -2.051 -3.557 -0.663; H -0.038 -1.503 -3.054; H -0.212 -3.113 -2.331; H -1.371 -2.557 -3.549; H -3.071 -0.707 -2.870; H -2.931 0.020 -1.261; H -1.681 0.311 -2.476; Be 0.103 -2.165 0.476; C 0.362 -5.765 -0.379; C 0.963 -4.742 0.582; C 0.983 -5.323 1.992; C 2.378 -4.393 0.132; O 0.156 -3.606 0.562; H -0.663 -5.993 -0.083; H 0.343 -5.364 -1.394; H 0.937 -6.693 -0.386; H -0.036 -5.551 2.310; H 1.574 -6.240 2.036; H 1.405 -4.606 2.698; H 3.019 -5.277 0.107; H 2.355 -3.960 -0.871; H 2.832 -3.667 0.809; C 3.011 -0.249 1.330; C 1.715 -0.502 2.082; C 1.246 0.758 2.790; C 1.874 -1.639 3.073; O 0.714 -0.868 1.130; H 3.809 0.037 2.017; H 3.324 -1.148 0.795; H 2.873 0.557 0.607; H 0.313 0.566 3.324; H 1.075 1.556 2.068; H 1.994 1.088 3.513; H 2.599 -1.369 3.843; H 2.224 -2.543 2.577; H 0.921 -1.860 3.558"}}, {"species": "Be(OtBu)2", "name": "bis(tert-butoxo)beryllium", "formula": "C8H18BeO2", "spin": "singlet", "starts_relaxed": {"by the learned potential": 32, "by DFT, until clearly higher": 3}, "in_PBE0-D3(BJ)": {"bonds_to_the_centre": [{"ligand": "OtBu", "count": 2, "distances_Å": {"Be–O": 1.416}, "bond_order": 0.44, "relaxed_force_constant_N_per_m": 404, "ligand's_intrinsic_charge_e": -0.83}], "angles_degrees": {"O–Be–O": [177]}, "centre's_charge_e": {"intrinsic": 1.65, "Bader": 1.72}, "dipole_moment_D": 1.3, "highest_filled_level_eV": -7.62, "orbital_gap_eV": 7.27, "zero_point_energy_kJ_per_mol": 666.1, "entropy_at_298_K_J_per_mol_K": 503, "strongest_harmonic_infrared_bands_[cm⁻¹,km/mol]": [[1233, 186], [1267, 119], [1388, 100], [1552, 1093], [3135, 190]], "atoms_Å": "Be 0.000 0.000 0.000; C -2.759 1.904 -0.735; C -1.345 2.265 -0.302; C -1.376 3.397 0.714; C -0.506 2.662 -1.511; O -0.768 1.146 0.322; H -2.738 1.085 -1.458; H -3.344 1.584 0.128; H -3.260 2.757 -1.197; H -1.951 3.095 1.591; H -1.831 4.294 0.290; H -0.362 3.641 1.037; H -0.920 3.539 -2.011; H -0.474 1.844 -2.237; H 0.515 2.893 -1.202; C 2.765 -0.426 -1.262; C 2.017 -1.597 -0.636; C 2.746 -2.085 0.609; C 1.873 -2.730 -1.641; O 0.725 -1.188 -0.262; H 3.771 -0.716 -1.572; H 2.857 0.394 -0.545; H 2.230 -0.062 -2.142; H 2.841 -1.275 1.335; H 3.746 -2.448 0.364; H 2.185 -2.897 1.074; H 1.308 -3.551 -1.198; H 2.849 -3.106 -1.953; H 1.335 -2.383 -2.526"}}], "notes_on_the_results": {"remarks": ["The dimer is bridged by 2 OtBu."]}, "run_times": ["search over shapes, conformers and spins, with the learned potential OrbMol-v2, 2 runs (29 to 58 atoms): 133 to 1,877 s each on 4 vCPUs (AMD EPYC).", "PBE0-D3(BJ) relaxations and vibrations, in the DFT code (58 atoms): 1,016 s on 32 vCPUs (AMD EPYC).", "single points in four functionals, with PBE0's charges and bond orders, in the DFT code (58 atoms): 443 s on 32 vCPUs (AMD EPYC).", "PBE0-D3(BJ) relaxations and vibrations, in the DFT code (29 atoms): 204 s on 16 vCPUs (AMD EPYC).", "single points in four functionals, with PBE0's charges and bond orders, in the DFT code (29 atoms): 94 s on 16 vCPUs (AMD EPYC)."]}